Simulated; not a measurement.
{"formula": "Na6PbO5", "space_group": "I4mm", "property": "piezoelectric response", "method": {"name": "r²SCAN, from the Berry phases and stresses of strained cells, the Born charges and the vibrations at Γ, at 0 K", "program": "dft", "known_error": "In our tests of r²SCAN on three crystals like wurtzite, d₃₃ was 2 to 20% from the measured one, and a soft crystal's coefficients, or those whose electrons' and atoms' parts largely cancel, can be much further off."}, "notes": ["The coefficients are the independent ones of one domain, in Voigt's notation, with x along a and y in the plane of a and b. e is for a held strain, and d for a free crystal. Both change sign in the inverted crystal.", "The values leave out spin–orbit coupling.", "The remaining notes are on the crystal's structure and ground state.", "The gap in r²SCAN is typically 20 to 30% too narrow, by our tests."], "values": {"largest_longitudinal_e_C_per_m2": 0.47, "largest_longitudinal_d_pC_per_N": 5.4, "largest_shear_d_pC_per_N": 4.8, "size_of_hydrostatic_d_pC_per_N": 3.5, "largest_longitudinal_g_mV_m_per_N": 68.7, "largest_thickness_coupling_k2_percent": 2.8, "largest_shear_thickness_coupling_k2_percent": 1.1, "largest_clamped_film_e31f_C_per_m2": 0.15, "largest_harvesting_figure_GPa": 0.3, "e_C_per_m2": {"e15": -0.01, "e31": -0.06, "e33": -0.47}, "d_pC_per_N": {"d15": -0.4, "d31": 1.0, "d33": -5.4}, "elastic_constants_GPa": {"C11": 120, "C12": 53.7, "C13": 41.9, "C33": 102, "C44": 34.2, "C66": 47.9}}, "structure": {"cell": {"a": 7.71, "c": 5.522}, "sites": [["Na", "4b", 0, 0.5, 0], ["Na", "8c", 0.1986, 0.1986, 0.098], ["Pb", "2a", 0, 0, 0.6578], ["O", "2a", 0, 0, 0.2748], ["O", "8d", 0.2725, 0, 0.7603]], "relaxed_in": "r²SCAN", "starting_structure": "a calculated one from the Materials Project"}, "ground_state": {"method": "r²SCAN", "program": "dft", "energy_above_hull_meV_per_atom": 0, "magnetic_order": "none"}, "notes_on_the_results": {"notes": ["The longitudinal e is largest in size along c, at −0.47 C/m². Of that, +0.16 comes from the electrons with the atoms held, and −0.63 from the atoms' shifts, to which the vibration at 488 cm⁻¹ (96% O, by kinetic energy) gives −0.38.", "A plate's most nearly longitudinal thickness vibration has a coupling k² of up to 2.8%, with the plate's normal along c. Along it, the static permittivity with the cell held is 8.6, and the stiffness against stretching is 102 GPa. A shear thickness vibration's k² is up to 1.1%, with the normal along (x, y, z) = (0.41, 0.41, 0.81). Its motion is along (x, y, z) = (−0.54, −0.54, 0.65), with an e of 0.18 C/m² in size and a stiffness at zero field of 37.1 GPa. The static permittivity along that normal is 8.4.", "In a film that its substrate holds in the plane, the transverse coefficient e₃₁,f, which is the charge on its faces for a stretch in the plane, is up to 0.15 C/m² in size, with the film's normal along any direction 58° from c. With that normal, e₃₁,f is −0.15 C/m² for a stretch along (x, y, z) = (−0.53, 0.00, 0.85) if the normal lies between x and z, against 0.00 for one across that. Of the −0.15, +0.17 comes from the electrons with the atoms held, and −0.32 from the atoms' shifts. The harvesting figure e₃₁,f²/ε is up to 0.30 GPa, with the normal along (x, y, z) = (0.85, 0.00, 0.52), where the film's relative permittivity is 8.2.", "In size, the largest longitudinal d is 5.4 pC/N, along c. The largest voltage coefficient g of a plate with electrodes on its faces, which is d over the free crystal's permittivity, both along its normal, is 68.7 mV m/N, along c. The largest shear coefficient of any cut is 4.8 pC/N in size, with the field along any direction 36° from c, and the shear in a plane that contains the field. The hydrostatic coefficient, which is the polarisation that an equal pressure on all sides gives, is 3.5 pC/N in size. For a field along the polar axis, in whichever sense gives the larger result, the least of the three principal strain coefficients is −1.0 pC/N."]}, "run_times": {"this_property": ["r²SCAN DFPT Γ-point phonons, permittivity and Born charges with their ground state (12 atoms, 96 k-points, further k-points of its own for the field's response): 34 s on 16 vCPUs (AMD EPYC).", "r²SCAN single point with Berry-phase polarisation, 5 runs (12 atoms, 6×6×6 k-mesh): 15 to 27 s each on 4 vCPUs (AMD EPYC), summing to 1.8 min.", "Together these used 16 vCPU-minutes."]}}